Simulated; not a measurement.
{"defect": "a vacancy of As", "place": "1.9 Å into the InAs from interface 1, the upper cation-terminated (001) face of InAs under HfO₂", "stack": "HfO₂ on In-terminated InAs(001)", "series": ["the As vacancy in a stack of HfO₂ on In-terminated InAs(001), by its depth at interface 1, the upper cation-terminated (001) face of InAs under HfO₂"], "model": "The clean cell has 227 atoms and is 12.2 × 12.2 Å in the plane. It repeats 16 Å of InAs and 12 Å of amorphous HfO₂, with no vacuum. The cell is a periodic stack of 16 Å of InAs(001), at its own r²SCAN lattice in the plane, and 12 Å of amorphous HfO₂, of about 9.9 g/cm³. The channel's two faces have 35 In–O and 2 In–H bonds. The film has just enough oxygen to close every shell. The learned potentials NEP89 and PET-MAD melted the film and cooled it over about 160 ps, with restraints that kept the faces' chosen bonds, the layers and a small dipole, and kept it from crystallising. It was chosen from several such quenches for a clean gap and a weak field in the channel, in r²SCAN. r²SCAN made and undid 24 defects in it, to let it settle, and relaxed its atoms and its period. A real interface has many local structures, and this is only one model.", "method": "Plane-wave PAW DFT in our DFT code, with waves that fade out about a cutoff of 510 eV and end at 561, the one k-point (¼, ¼, ¼) and 0.01 eV of Gaussian smearing. The meta-GGA r²SCAN and the screened hybrid HSE06 each relaxed all the atoms, at a fixed lattice. The learned potential PET-MAD, which knows no charge, relaxed 72 starts near this site and proposed 30 forms. Rough neutral single points, and then the relaxed states' orbitals, suggested which charges could be stable with the Fermi level between about -1.6 and 2.5 eV on HSE06's scale below. No charge past ±4 was tried, nor past ±2 in a cell that differs from the clean one only by an O atom or an added H. r²SCAN relaxed the likeliest forms, and some that were built by rule, with the charge +3, +2, +1, 0, −1, −2, −3 or −4. In each charge that it held, it also relaxed any new form among the lowest two that another learned potential found from those forms and 32 or more distortions. That search had two rounds, whose starts and forms are counted together, repeats included. The second had more and other distortions, and handed up to twice as many forms to r²SCAN. HSE06 relaxed the lowest of them and further starts, with the charge +3, +2, +1, 0, −1, −2, −3 or −4. Each charge's lowest state was then solved again, in every functional, with a free spin and a search for lower electronic states. A charge counts only if it stays at the defect. Its periodic images are removed by this study's own solution of Komsa and Pasquarello's model, with a Gaussian charge and a fitted dipole between layers of calculated permittivity, lined up at the far atoms. As a check, HSE06 relaxed each state again in a cell of twice the area, without that search. A layer's band edges are calculated apart, in the same functional on a k-mesh, and lined up by the potential at its inner atoms. They are the bulk material's, and lack a thin layer's confinement, though a monolayer's are those of the lone sheet. A crystal's have r²SCAN's shift from spin–orbit coupling, which nothing else has, and a glass's lie in the tails of its bands. No energy has vibrations or temperature.", "known_errors": "Against 10 measured levels of dangling bonds at Si and SiC under SiO₂, HSE06 was 0.58 eV off on average (28% of the gap). That failed our check, as it did no better between like cases than predicting no change. On Si its +1/0 levels were on average 0.31 eV too low (28%), and its 0/−1 levels 0.13 eV too high (12%). On SiC those of a C adatom over a second-layer C, which may not be the measured centre, were 2.01 eV too high (62%). Against 46 measured levels of main-group defects in bulk crystals, placed in the middle of such stacks' channels, HSE06 gave a value for 43, and was 0.13 eV off on average (7% of the gap). That missed our marks, but beat predicting no change between like cases. Against 24 measured levels of transition metals placed likewise, HSE06 was 0.18 eV off on average (13% of the gap). That passed our check. Against 9 measured levels in insulators, which are less surely assigned, HSE06 gave a value for 7, and was 0.54 eV off on average (8% of the insulator's calculated gap), mostly too low. That missed our marks, but beat predicting no change between like cases. Against 36 measured valence offsets at insulators, HSE06 was 0.73 eV off on average (36% of their size), mostly too low. That missed our marks, but beat predicting no change between like cases. HSE06's isotropic hyperfine couplings were a median of 22% from 9 measured ones. That missed our marks, but beat predicting no change between like cases. A 4×4 k-mesh moved r²SCAN's formation energies of seven defects by up to 0.03 eV (about 1%) in a stack on Si that is 12 Å wide, and a Si vacancy's by 0.18 eV (about 5%) in one of 11 Å. The search for forms had one round unless the method says two, and it can miss a lower one, above all in a glass. After one round, a harder search put some charge over 0.1 eV lower in r²SCAN in 18 of 70 random defects, by 0.55 eV on average (19% of those formation energies) and up to 1.3. After two, a third round did so in 8 of 50 others, by 0.47 eV on average (23% of those formation energies) and up to 1.0. A state with fewer than two unpaired electrons had our DFT code's light search for lower electronic states, and its standard one lowered none of 180 such states. In 139 defects, VASP's r²SCAN levels on the same structures differed by 0.02 eV on average (0.8% of the first layer's HSE06 gap).", "notes": ["In HSE06 these atoms have left their sites in the clean stack, by up to 2.0 Å: in charge −1, −2 and −3, In87. The energies and levels of such a charge include that rearrangement.", "A cell of twice the area moves HSE06's energy of charge −1 by +0.25 eV and −3 by +0.20 eV, so the values aren't converged to better than that.", "In a cell of twice the area, charge +1 relaxed to other bonds, which is part of its change there.", "At a level outside the gap of InAs, one of the two charges would in time give its carrier to those bands. It stays at the defect here, since this thin cell's gap is wider or its own atoms hold it."], "conventions": "Edges, levels and orbitals count from each functional's own valence edge of InAs, where that layer comes nearest to the defect. A formation energy has the Fermi level there, and exchanges atoms with grey As. A solid element has its r²SCAN structure, with rVV10 for As, a dense k-mesh, and no spin unless it's Cr, Mn, Fe, Co or Ni. Atoms keep their numbers in the clean stack. The near atoms' places count from the defect's centre, with z across the layers. Each is at its periodic image nearest that, so a bond may cross the cell's edge. An IAO charge is an atom's charge in our DFT code's intrinsic atomic orbitals. A distortion includes any shift of whole layers against each other, which so small a cell can exaggerate.", "the_site_in_the_clean_stack_in_HSE06": {"atoms": [{"atom": "As76", "bonds_angstrom": ["In 2.620", "In 2.677", "In 2.688", "In 2.721"], "bond_angles_degrees": [97.8, 106.8, 108.6, 109.3, 111.0, 122.9], "iao_charge": -0.3}], "distances_between_its_neighbours_angstrom": [4.0, 4.33, 4.36, 4.36, 4.37, 4.75]}, "band_edges_eV": {"HSE06": {"InAs": {"valence": 0.0, "conduction": 0.25}, "amorphous HfO₂": {"valence": -2.48, "conduction": 3.07}}, "HISS": {"InAs": {"valence": 0.0, "conduction": 0.55}, "amorphous HfO₂": {"valence": -2.97, "conduction": 3.38}}, "TASK": {"InAs": {"valence": 0.0, "conduction": 0.57}, "amorphous HfO₂": {"valence": -2.04, "conduction": 3.28}}, "r²SCAN": {"InAs": {"valence": 0.0, "conduction": -0.02}, "amorphous HfO₂": {"valence": -1.96, "conduction": 2.49}}}, "lowest held charges as the Fermi level rises through the gap of InAs": {"HSE06": ["+3", "+1"], "HISS": ["+3", "+1"], "TASK": ["+1"], "r²SCAN": ["+1"]}, "charge_transition_levels": [{"charges": "+3/+2", "eV": {"HSE06": 0.33, "HISS": 0.47, "TASK": -0.03, "r²SCAN": 0.05}, "against InAs": {"over the conduction edge": ["HSE06", "r²SCAN"], "in the gap": ["HISS"], "under the valence edge": ["TASK"]}, "in_HSE06": {"both_charges_can_be_the_lowest": false, "mass_weighted_distortion_angstrom_root_u": 9.9, "from the edges of InAs, eV": {"over_valence": 0.33, "under_conduction": -0.08}, "from the edges of amorphous HfO₂, eV": {"over_valence": 2.81, "under_conduction": 2.75}, "eV in a cell of twice the area": 0.35}}, {"charges": "+3/+1", "eV": {"HSE06": 0.16, "HISS": 0.34, "TASK": -0.16, "r²SCAN": -0.08}, "against InAs": {"in the gap": ["HSE06", "HISS"], "under the valence edge": ["TASK", "r²SCAN"]}, "in_HSE06": {"both_charges_can_be_the_lowest": true, "mass_weighted_distortion_angstrom_root_u": 19.0, "note": "The two charges differ in their bonds, so the distortion and any relaxation energy include that rebonding, which may have a barrier.", "from the edges of InAs, eV": {"over_valence": 0.16, "under_conduction": 0.08}, "from the edges of amorphous HfO₂, eV": {"over_valence": 2.64, "under_conduction": 2.91}, "eV in a cell of twice the area": 0.18}}, {"charges": "+2/+1", "eV": {"HSE06": 0.0, "HISS": 0.22, "TASK": -0.29, "r²SCAN": -0.22}, "against InAs": {"in the gap": ["HSE06", "HISS"], "under the valence edge": ["TASK", "r²SCAN"]}, "in_HSE06": {"both_charges_can_be_the_lowest": false, "mass_weighted_distortion_angstrom_root_u": 13.6, "note": "The two charges differ in their bonds, so the distortion and any relaxation energy include that rebonding, which may have a barrier.", "from the edges of InAs, eV": {"over_valence": 0.0, "under_conduction": 0.25}, "from the edges of amorphous HfO₂, eV": {"over_valence": 2.48, "under_conduction": 3.08}, "eV in a cell of twice the area": 0.0}}, {"charges": "+1/0", "eV": {"HSE06": 0.8, "HISS": 0.96, "TASK": 0.71, "r²SCAN": 0.54}, "against InAs": {"over the conduction edge": ["HSE06", "HISS", "TASK", "r²SCAN"]}, "in_HSE06": {"both_charges_can_be_the_lowest": false, "mass_weighted_distortion_angstrom_root_u": 13.4, "note": "The two charges differ in their bonds, so the distortion and any relaxation energy include that rebonding, which may have a barrier.", "from the edges of InAs, eV": {"over_valence": 0.8, "under_conduction": -0.56}, "from the edges of amorphous HfO₂, eV": {"over_valence": 3.28, "under_conduction": 2.27}, "at the fixed atoms of charge +1": {"relaxation_energy_eV": 0.34}, "at the fixed atoms of charge 0": {"relaxation_energy_eV": 0.59}, "eV in a cell of twice the area": 0.91}}, {"charges": "+1/−1", "eV": {"HSE06": 0.67, "HISS": 0.85, "TASK": 0.59, "r²SCAN": 0.44}, "against InAs": {"over the conduction edge": ["HSE06", "HISS", "TASK", "r²SCAN"]}, "in_HSE06": {"both_charges_can_be_the_lowest": true, "mass_weighted_distortion_angstrom_root_u": 19.3, "note": "The two charges differ in their bonds, so the distortion and any relaxation energy include that rebonding, which may have a barrier.", "from the edges of InAs, eV": {"over_valence": 0.67, "under_conduction": -0.42}, "from the edges of amorphous HfO₂, eV": {"over_valence": 3.15, "under_conduction": 2.4}, "eV in a cell of twice the area": 0.79}}, {"charges": "0/−1", "eV": {"HSE06": 0.54, "HISS": 0.73, "TASK": 0.48, "r²SCAN": 0.34}, "against InAs": {"over the conduction edge": ["HSE06", "HISS", "r²SCAN"], "in the gap": ["TASK"]}, "in_HSE06": {"both_charges_can_be_the_lowest": false, "mass_weighted_distortion_angstrom_root_u": 6.8, "note": "The two charges differ in their bonds, so the distortion and any relaxation energy include that rebonding, which may have a barrier.", "from the edges of InAs, eV": {"over_valence": 0.54, "under_conduction": -0.29}, "from the edges of amorphous HfO₂, eV": {"over_valence": 3.02, "under_conduction": 2.54}, "at the fixed atoms of charge 0": {"relaxation_energy_eV": 0.4}, "at the fixed atoms of charge −1": {"relaxation_energy_eV": 0.32}, "eV in a cell of twice the area": 0.68}}, {"charges": "−1/−2", "eV": {"HSE06": 1.24, "HISS": 1.38, "TASK": 1.05, "r²SCAN": 0.95}, "against InAs": {"over the conduction edge": ["HSE06", "HISS", "TASK", "r²SCAN"]}, "in_HSE06": {"both_charges_can_be_the_lowest": false, "mass_weighted_distortion_angstrom_root_u": 17.1, "note": "The two charges differ in their bonds, so the distortion and any relaxation energy include that rebonding, which may have a barrier.", "from the edges of InAs, eV": {"over_valence": 1.24, "under_conduction": -1.0}, "from the edges of amorphous HfO₂, eV": {"over_valence": 3.72, "under_conduction": 1.83}, "at the fixed atoms of charge −2": {"relaxation_energy_eV": 0.73}, "eV in a cell of twice the area": 1.11}}, {"charges": "−1/−3", "eV": {"HSE06": 1.09, "HISS": 1.26, "TASK": 0.97, "r²SCAN": 0.83}, "against InAs": {"over the conduction edge": ["HSE06", "HISS", "TASK", "r²SCAN"]}, "in_HSE06": {"both_charges_can_be_the_lowest": true, "mass_weighted_distortion_angstrom_root_u": 16.8, "note": "The two charges differ in their bonds, so the distortion and any relaxation energy include that rebonding, which may have a barrier.", "from the edges of InAs, eV": {"over_valence": 1.09, "under_conduction": -0.84}, "from the edges of amorphous HfO₂, eV": {"over_valence": 3.57, "under_conduction": 1.99}, "eV in a cell of twice the area": 1.06}}, {"charges": "−2/−3", "eV": {"HSE06": 0.93, "HISS": 1.14, "TASK": 0.89, "r²SCAN": 0.71}, "against InAs": {"over the conduction edge": ["HSE06", "HISS", "TASK", "r²SCAN"]}, "in_HSE06": {"both_charges_can_be_the_lowest": false, "mass_weighted_distortion_angstrom_root_u": 6.4, "note": "The two charges differ in their bonds, so the distortion and any relaxation energy include that rebonding, which may have a barrier.", "from the edges of InAs, eV": {"over_valence": 0.93, "under_conduction": -0.69}, "from the edges of amorphous HfO₂, eV": {"over_valence": 3.41, "under_conduction": 2.14}, "at the fixed atoms of charge −2": {"relaxation_energy_eV": 0.41}, "at the fixed atoms of charge −3": {"relaxation_energy_eV": 0.37}, "eV in a cell of twice the area": 1.01}}, {"charges": "−3/−4", "eV": {"HSE06": 1.88, "HISS": 2.3, "TASK": 2.04, "r²SCAN": 1.59}, "against InAs": {"over the conduction edge": ["HSE06", "HISS", "TASK", "r²SCAN"]}, "in_HSE06": {"both_charges_can_be_the_lowest": true, "mass_weighted_distortion_angstrom_root_u": 22.4, "note": "The two charges differ in their bonds, so the distortion and any relaxation energy include that rebonding, which may have a barrier.", "from the edges of InAs, eV": {"over_valence": 1.88, "under_conduction": -1.64}, "from the edges of amorphous HfO₂, eV": {"over_valence": 4.36, "under_conduction": 1.19}, "at the fixed atoms of charge −4": {"relaxation_energy_eV": 0.54}, "eV in a cell of twice the area": 1.75}}], "U = E(q+1) + E(q−1) − 2E(q), in eV, by q": {"+2": {"HSE06": -0.33, "HISS": -0.26, "TASK": -0.26, "r²SCAN": -0.26}, "+1": {"HSE06": 0.8, "HISS": 0.75, "TASK": 1.0, "r²SCAN": 0.76}, "0": {"HSE06": -0.26, "HISS": -0.23, "TASK": -0.23, "r²SCAN": -0.2}, "−1": {"HSE06": 0.7, "HISS": 0.65, "TASK": 0.57, "r²SCAN": 0.61}, "−2": {"HSE06": -0.31, "HISS": -0.24, "TASK": -0.16, "r²SCAN": -0.24}, "−3": {"HSE06": 0.95, "HISS": 1.16, "TASK": 1.15, "r²SCAN": 0.88}}, "charge_states": [{"charge": "+3", "formation_energy_eV": {"HSE06": 1.7, "HISS": 1.53, "r²SCAN": 2.44}, "in_HSE06": {"net_spin_moment_mu_B": 0, "atoms": [{"atom": "In87", "bonds_angstrom": {"O99": 2.036, "O90": 2.096, "As77": 2.526}, "bond_angles_degrees": [81.6, 120.0, 156.7], "iao_charge": 0.95, "iao_charge_in_the_clean_stack": 0.75}, {"atom": "In71", "bonds_angstrom": {"As79": 2.56, "As60": 2.591, "As63": 2.599}, "bond_angles_degrees": [113.2, 115.0, 127.6], "iao_charge": 0.38, "iao_charge_in_the_clean_stack": 0.28}, {"atom": "In68", "bonds_angstrom": {"As59": 2.576, "As58": 2.602, "As73": 2.615}, "bond_angles_degrees": [113.6, 118.4, 123.2], "iao_charge": 0.42, "iao_charge_in_the_clean_stack": 0.28}, {"atom": "In84", "bonds_angstrom": {"O89": 2.123, "O97": 2.135, "O96": 2.135, "As75": 2.676}, "bond_angles_degrees": [73.6, 75.1, 95.7, 117.1, 146.3, 166.7], "iao_charge": 1.03, "iao_charge_in_the_clean_stack": 0.86}], "distances_across_the_defect_angstrom": {"In87–In68": 5.12, "In71–In84": 5.2, "In71–In68": 5.47, "In87–In84": 5.57, "In87–In71": 5.6, "In68–In84": 5.94}, "new_bonds_angstrom": {"In88–O95": 2.27}, "largest_move_of_a_host_atom_angstrom": {"within 5 Å": 0.81, "beyond": 0.35}, "localised_orbitals": [{"eV": 1.21, "spin": "both", "filling": 0.0, "share_on_the_near_atoms": 0.5, "largest_shares": {"In68": 0.11, "In71": 0.1, "In87": 0.07, "As77": 0.03}}, {"eV": 1.31, "spin": "both", "filling": 0.0, "share_on_the_near_atoms": 0.44, "largest_shares": {"In68": 0.15, "In71": 0.04, "In65": 0.04, "In72": 0.04}}, {"eV": 1.38, "spin": "both", "filling": 0.0, "share_on_the_near_atoms": 0.45, "largest_shares": {"In68": 0.1, "In87": 0.06, "As77": 0.05, "In67": 0.04}}], "included_correction_for_periodic_images_eV": 0.46, "near_atoms_angstrom": {"In84": [-1.21, 2.28, 2.05], "In71": [2.01, 1.78, -2.0], "In68": [-1.86, -2.08, -1.93], "In87": [1.75, -2.43, 1.68], "O90": [-0.26, -3.01, 1.85], "O97": [0.82, 2.94, 2.04], "O96": [-0.21, 1.19, 3.6], "O99": [1.35, -1.62, 3.51], "As75": [-2.77, 3.11, 0.05], "As59": [-2.97, -0.11, -3.16], "As60": [0.07, 2.9, -3.29], "O89": [-2.76, 1.37, 3.18], "As79": [3.48, 2.82, -0.18], "As63": [3.16, -0.2, -3.22], "As58": [0.06, -3.21, -3.27], "As77": [3.18, -3.35, -0.18], "As73": [-3.08, -3.49, -0.09], "Hf128": [-0.48, -2.6, 3.9]}}, "change of HSE06's formation energy in a cell of twice the area, eV": -0.03, "higher_forms_without_the_electronic_search": {"r²SCAN": [{"eV_higher": 0.39, "net_spin_moment_mu_B": 0, "new_bonds_angstrom": {"In87–O92": 2.21, "In88–O95": 2.24}, "broken_bonds_angstrom": {"In85–O92": 3.52}}]}}, {"charge": "+2", "formation_energy_eV": {"HSE06": 2.02, "HISS": 2.0, "r²SCAN": 2.48}, "in_HSE06": {"net_spin_moment_mu_B": 1, "atoms": [{"atom": "In87", "bonds_angstrom": {"O90": 2.161, "O99": 2.17, "As77": 2.702}, "bond_angles_degrees": [78.5, 107.8, 125.4], "iao_charge": 0.62, "iao_charge_in_the_clean_stack": 0.75}, {"atom": "In71", "bonds_angstrom": {"As79": 2.56, "As63": 2.599, "As60": 2.604}, "bond_angles_degrees": [113.6, 115.0, 125.9], "iao_charge": 0.37, "iao_charge_in_the_clean_stack": 0.28}, {"atom": "In68", "bonds_angstrom": {"As59": 2.582, "As58": 2.606, "As73": 2.613}, "bond_angles_degrees": [113.8, 118.1, 122.5], "iao_charge": 0.4, "iao_charge_in_the_clean_stack": 0.28}, {"atom": "In84", "bonds_angstrom": {"O89": 2.125, "O97": 2.134, "O96": 2.134, "As75": 2.683}, "bond_angles_degrees": [73.6, 75.0, 95.6, 117.2, 145.6, 167.9], "iao_charge": 1.01, "iao_charge_in_the_clean_stack": 0.86}], "distances_across_the_defect_angstrom": {"In87–In68": 4.57, "In87–In84": 4.78, "In87–In71": 4.84, "In71–In84": 5.14, "In71–In68": 5.41, "In68–In84": 5.88}, "new_bonds_angstrom": {"In88–O95": 2.27}, "largest_move_of_a_host_atom_angstrom": {"within 5 Å": 0.69, "beyond": 0.36}, "hirshfeld_spins": {"In87": 0.46, "As77": 0.18}, "hyperfine_couplings_MHz": [{"atom": "In87", "isotope": "In-115", "isotropic": 4435.9, "principal_values": [4334.5, 4349.8, 4623.3]}, {"atom": "As77", "isotope": "As-75", "isotropic": 258.8, "principal_values": [190.2, 195.4, 390.9]}, {"atom": "In86", "isotope": "In-115", "isotropic": 137.9, "principal_values": [125.8, 130.4, 157.4]}, {"atom": "As78", "isotope": "As-75", "isotropic": 68.0, "principal_values": [55.9, 61.9, 86.2]}], "localised_orbitals": [{"eV": -0.42, "spin": "up", "filling": 1.0, "share_on_the_near_atoms": 0.48, "largest_shares": {"In87": 0.22, "As77": 0.12, "As78": 0.04}}, {"eV": 0.64, "spin": "down", "filling": 0.0, "share_on_the_near_atoms": 0.68, "largest_shares": {"In87": 0.3, "As77": 0.12}}, {"eV": 1.39, "spin": "up", "filling": 0.0, "share_on_the_near_atoms": 0.51, "largest_shares": {"In68": 0.25, "In71": 0.05}}, {"eV": 1.42, "spin": "down", "filling": 0.0, "share_on_the_near_atoms": 0.47, "largest_shares": {"In68": 0.2, "In71": 0.05, "In65": 0.04, "As58": 0.03}}], "included_correction_for_periodic_images_eV": 0.21, "near_atoms_angstrom": {"In87": [1.35, -1.76, 1.35], "In84": [-1.2, 2.23, 2.03], "In71": [2.0, 1.71, -1.96], "In68": [-1.84, -2.09, -1.91], "O90": [-0.38, -2.96, 1.85], "O97": [0.82, 2.93, 2.04], "O96": [-0.2, 1.18, 3.6], "O99": [1.32, -1.58, 3.51], "As75": [-2.78, 3.09, 0.04], "As59": [-2.97, -0.13, -3.16], "As60": [0.08, 2.87, -3.27], "O89": [-2.76, 1.36, 3.18], "As79": [3.48, 2.81, -0.18], "As77": [3.05, -3.3, -0.08], "As63": [3.17, -0.25, -3.21], "As58": [0.07, -3.23, -3.27], "As73": [-3.09, -3.51, -0.11], "Hf128": [-0.43, -2.63, 3.89]}}, "change of HSE06's formation energy in a cell of twice the area, eV": 0.0, "higher_forms_without_the_electronic_search": {"r²SCAN": [{"eV_higher": 0.21, "net_spin_moment_mu_B": 1}]}}, {"charge": "+1", "formation_energy_eV": {"HSE06": 2.02, "HISS": 2.21, "r²SCAN": 2.27}, "in_HSE06": {"net_spin_moment_mu_B": 0, "atoms": [{"atom": "In87", "bonds_angstrom": {"O90": 2.107, "O99": 2.412, "As77": 2.72, "In68": 3.125}, "bond_angles_degrees": [74.7, 85.0, 105.9, 106.9, 110.1, 145.7], "iao_charge": 0.57, "iao_charge_in_the_clean_stack": 0.75}, {"atom": "In71", "bonds_angstrom": {"As79": 2.562, "As63": 2.595, "As60": 2.597}, "bond_angles_degrees": [113.2, 115.9, 126.0], "iao_charge": 0.37, "iao_charge_in_the_clean_stack": 0.28}, {"atom": "In68", "bonds_angstrom": {"As58": 2.696, "As59": 2.702, "As73": 2.734, "In87": 3.125}, "bond_angles_degrees": [95.6, 98.3, 99.9, 104.2, 106.1, 148.1], "iao_charge": 0.17, "iao_charge_in_the_clean_stack": 0.28}, {"atom": "In84", "bonds_angstrom": {"O89": 2.133, "O96": 2.138, "O97": 2.142, "As75": 2.671}, "bond_angles_degrees": [73.4, 74.5, 96.2, 117.3, 145.1, 168.0], "iao_charge": 1.01, "iao_charge_in_the_clean_stack": 0.86}], "distances_across_the_defect_angstrom": {"In87–In68": 3.13, "In87–In84": 4.7, "In87–In71": 4.77, "In71–In68": 4.8, "In71–In84": 5.18, "In68–In84": 5.19}, "new_bonds_angstrom": {"In68–In87": 3.13, "In88–O95": 2.3}, "largest_move_of_a_host_atom_angstrom": {"within 5 Å": 0.66, "beyond": 0.35}, "localised_orbitals": [{"eV": 1.08, "spin": "both", "filling": 0.0, "share_on_the_near_atoms": 0.57, "largest_shares": {"In87": 0.15, "In68": 0.14, "As77": 0.04, "As73": 0.04}}, {"eV": 1.61, "spin": "both", "filling": 0.0, "share_on_the_near_atoms": 0.41, "largest_shares": {"In71": 0.12, "In67": 0.04, "In68": 0.04, "In84": 0.04}}], "included_correction_for_periodic_images_eV": 0.06, "near_atoms_angstrom": {"In87": [0.85, -1.84, 0.94], "In68": [-1.26, -1.71, -1.36], "In84": [-1.22, 2.24, 2.01], "In71": [2.03, 1.74, -1.99], "O97": [0.81, 2.92, 2.02], "O90": [-0.51, -3.14, 1.88], "O96": [-0.23, 1.2, 3.59], "O99": [1.24, -1.57, 3.31], "As59": [-2.78, -0.2, -3.0], "As75": [-2.79, 3.11, 0.03], "As60": [0.1, 2.89, -3.3], "As77": [2.98, -3.24, -0.01], "O89": [-2.78, 1.36, 3.17], "As79": [3.49, 2.82, -0.2], "As58": [0.07, -3.18, -3.19], "As63": [3.19, -0.24, -3.21], "As73": [-3.04, -3.41, -0.17], "Hf128": [-0.43, -2.65, 3.85]}}, "change of HSE06's formation energy in a cell of twice the area, eV": 0.01, "higher_forms_without_the_electronic_search": {"HSE06": [{"eV_higher": 0.03, "net_spin_moment_mu_B": 0, "new_bonds_angstrom": {"In88–O95": 2.28}}], "r²SCAN": [{"eV_higher": 0.03, "net_spin_moment_mu_B": 0}, {"eV_higher": 0.53, "net_spin_moment_mu_B": 0, "new_bonds_angstrom": {"In68–In87": 2.93, "In81–O98": 2.2}, "broken_bonds_angstrom": {"As75–In81": 5.06, "In87–O99": 3.19}}]}}, {"charge": "0", "formation_energy_eV": {"HSE06": 2.82, "HISS": 3.18, "r²SCAN": 2.81}, "in_HSE06": {"net_spin_moment_mu_B": 1, "atoms": [{"atom": "In87", "bonds_angstrom": {"O90": 2.16, "As77": 2.733, "In68": 2.938}, "bond_angles_degrees": [93.1, 102.5, 118.5], "iao_charge": 0.46, "iao_charge_in_the_clean_stack": 0.75}, {"atom": "In71", "bonds_angstrom": {"As79": 2.651, "As63": 2.667, "As60": 2.731}, "bond_angles_degrees": [102.6, 107.1, 110.3], "iao_charge": 0.19, "iao_charge_in_the_clean_stack": 0.28}, {"atom": "In68", "bonds_angstrom": {"As59": 2.633, "As58": 2.678, "As73": 2.697, "In87": 2.938}, "bond_angles_degrees": [90.9, 96.1, 106.6, 111.3, 111.5, 138.2], "iao_charge": 0.17, "iao_charge_in_the_clean_stack": 0.28}, {"atom": "In84", "bonds_angstrom": {"O89": 2.133, "O97": 2.137, "O96": 2.139, "As75": 2.681}, "bond_angles_degrees": [73.1, 74.5, 95.1, 118.5, 144.6, 167.6], "iao_charge": 1.0, "iao_charge_in_the_clean_stack": 0.86}, {"atom": "O99", "bonds_angstrom": {"Hf128": 1.957, "Hf117": 1.958}, "bond_angles_degrees": [131.8], "iao_charge": -0.73, "iao_charge_in_the_clean_stack": -0.78}], "distances_across_the_defect_angstrom": {"In87–In68": 2.94, "In87–In71": 3.68, "In71–In68": 4.49, "In71–In84": 4.64, "In87–In84": 4.71, "In68–In84": 5.48}, "new_bonds_angstrom": {"In68–In87": 2.94}, "broken_bonds_angstrom": {"In87–O99": 3.29}, "largest_move_of_a_host_atom_angstrom": {"within 5 Å": 1.12, "beyond": 0.16}, "hirshfeld_spins": {"In71": 0.28, "In68": 0.12, "In87": 0.11, "As79": 0.07}, "hyperfine_couplings_MHz": [{"atom": "In71", "isotope": "In-115", "isotropic": 2091.8, "principal_values": [2011.7, 2017.7, 2245.9]}, {"atom": "In68", "isotope": "In-115", "isotropic": 1091.2, "principal_values": [1046.2, 1051.8, 1175.5]}, {"atom": "In87", "isotope": "In-115", "isotropic": -552.4, "principal_values": [-598.4, -588.8, -469.8]}, {"atom": "As79", "isotope": "As-75", "isotropic": 104.2, "principal_values": [82.1, 84.4, 146.3]}], "localised_orbitals": [{"eV": 0.25, "spin": "up", "filling": 1.0, "share_on_the_near_atoms": 0.66, "largest_shares": {"In71": 0.22, "In87": 0.1, "In68": 0.1, "As79": 0.06}}, {"eV": 0.9, "spin": "down", "filling": 0.0, "share_on_the_near_atoms": 0.62, "largest_shares": {"In71": 0.19, "In68": 0.11, "In87": 0.11, "As79": 0.05}}, {"eV": 1.5, "spin": "up", "filling": 0.0, "share_on_the_near_atoms": 0.58, "largest_shares": {"In87": 0.14, "In71": 0.09, "In68": 0.07, "In84": 0.04}}, {"eV": 1.65, "spin": "down", "filling": 0.0, "share_on_the_near_atoms": 0.48, "largest_shares": {"In87": 0.09, "In71": 0.09, "In68": 0.06, "In84": 0.04}}], "included_correction_for_periodic_images_eV": 0.0, "near_atoms_angstrom": {"In87": [0.68, -1.76, 0.38], "In71": [1.73, 1.25, -1.46], "In68": [-1.49, -1.87, -1.6], "In84": [-1.2, 2.25, 2.0], "O90": [-0.4, -2.97, 1.8], "O97": [0.82, 2.94, 2.04], "O96": [-0.21, 1.22, 3.6], "O99": [1.27, -1.49, 3.6], "As60": [0.17, 2.74, -3.13], "As75": [-2.8, 3.1, 0.03], "As59": [-2.89, -0.2, -3.08], "As77": [2.93, -3.23, -0.07], "O89": [-2.76, 1.38, 3.16], "As63": [3.13, -0.25, -3.16], "As79": [3.46, 2.8, -0.19], "Hf128": [-0.33, -2.59, 3.82], "As58": [0.05, -3.28, -3.28], "As73": [-3.11, -3.48, -0.16], "Hf117": [2.77, -1.12, 4.81]}}, "change of HSE06's formation energy in a cell of twice the area, eV": 0.11, "higher_forms_without_the_electronic_search": {"HSE06": [{"eV_higher": 0.03, "net_spin_moment_mu_B": 1, "new_bonds_angstrom": {"In68–In87": 3.19, "In88–O95": 2.32}, "broken_bonds_angstrom": {"In87–O99": 2.64}}]}}, {"charge": "−1", "formation_energy_eV": {"HSE06": 3.36, "HISS": 3.91, "r²SCAN": 3.15}, "in_HSE06": {"net_spin_moment_mu_B": 0, "atoms": [{"atom": "In87", "bonds_angstrom": {"O90": 2.21, "As77": 2.751, "In68": 2.821, "In71": 3.169}, "bond_angles_degrees": [91.0, 93.6, 98.9, 100.2, 118.9, 155.1], "iao_charge": 0.39, "iao_charge_in_the_clean_stack": 0.75}, {"atom": "In71", "bonds_angstrom": {"As79": 2.709, "As63": 2.768, "As60": 2.906, "In87": 3.169}, "bond_angles_degrees": [90.7, 96.0, 97.6, 99.9, 128.4, 131.0], "iao_charge": 0.1, "iao_charge_in_the_clean_stack": 0.28}, {"atom": "In68", "bonds_angstrom": {"As59": 2.649, "As58": 2.695, "As73": 2.697, "In87": 2.821}, "bond_angles_degrees": [92.6, 99.8, 104.6, 109.8, 112.7, 136.0], "iao_charge": 0.12, "iao_charge_in_the_clean_stack": 0.28}, {"atom": "In84", "bonds_angstrom": {"O89": 2.136, "O97": 2.142, "O96": 2.145, "As75": 2.683}, "bond_angles_degrees": [73.1, 74.2, 94.9, 119.1, 143.6, 167.4], "iao_charge": 0.99, "iao_charge_in_the_clean_stack": 0.86}, {"atom": "O99", "bonds_angstrom": {"Hf117": 1.949, "Hf128": 1.949}, "bond_angles_degrees": [133.5], "iao_charge": -0.73, "iao_charge_in_the_clean_stack": -0.78}], "distances_across_the_defect_angstrom": {"In87–In68": 2.82, "In87–In71": 3.17, "In71–In68": 4.28, "In71–In84": 4.32, "In87–In84": 4.66, "In68–In84": 5.48}, "new_bonds_angstrom": {"In68–In87": 2.82, "In71–In87": 3.17}, "broken_bonds_angstrom": {"In87–O99": 3.44}, "largest_move_of_a_host_atom_angstrom": {"within 5 Å": 1.24, "beyond": 0.22}, "localised_orbitals": [{"eV": 0.26, "spin": "both", "filling": 1.0, "share_on_the_near_atoms": 0.65, "largest_shares": {"In71": 0.17, "In68": 0.12, "In87": 0.12, "As58": 0.06}}, {"eV": 1.77, "spin": "both", "filling": 0.0, "share_on_the_near_atoms": 0.42, "largest_shares": {"In84": 0.07, "In87": 0.07, "In71": 0.06, "As75": 0.04}}, {"eV": 1.95, "spin": "both", "filling": 0.0, "share_on_the_near_atoms": 0.39, "largest_shares": {"In87": 0.09, "In71": 0.06, "In68": 0.04, "As77": 0.04}}], "included_correction_for_periodic_images_eV": 0.03, "near_atoms_angstrom": {"In87": [0.64, -1.7, 0.27], "In71": [1.62, 0.99, -1.08], "In68": [-1.48, -1.92, -1.58], "In84": [-1.18, 2.24, 1.97], "O90": [-0.39, -2.92, 1.8], "O97": [0.83, 2.97, 2.04], "O96": [-0.21, 1.23, 3.59], "As60": [0.22, 2.65, -3.02], "O99": [1.28, -1.47, 3.64], "As75": [-2.8, 3.09, 0.01], "As59": [-2.88, -0.24, -3.08], "As77": [2.9, -3.22, -0.12], "As63": [3.07, -0.21, -3.11], "O89": [-2.75, 1.4, 3.16], "As79": [3.41, 2.85, -0.25], "Hf128": [-0.32, -2.57, 3.81], "As58": [0.02, -3.31, -3.33], "As73": [-3.16, -3.49, -0.17], "Hf117": [2.79, -1.11, 4.82]}}, "change of HSE06's formation energy in a cell of twice the area, eV": 0.25, "higher_forms_without_the_electronic_search": {"HSE06": [{"eV_higher": 0.07, "net_spin_moment_mu_B": 0, "new_bonds_angstrom": {"In68–In87": 2.78, "In84–In87": 2.89, "In88–O95": 2.26, "Hf127–O156": 2.32}, "broken_bonds_angstrom": {"As77–In87": 3.79, "As79–In88": 3.11, "In87–O99": 3.49, "O94–Hf127": 3.14}}], "r²SCAN": [{"eV_higher": 0.07, "net_spin_moment_mu_B": 0, "new_bonds_angstrom": {"In68–In87": 2.79, "In84–In87": 2.93, "Hf127–O156": 2.32}, "broken_bonds_angstrom": {"As77–In87": 3.59, "In87–O99": 3.4, "O94–Hf127": 3.13}}, {"eV_higher": 0.4, "net_spin_moment_mu_B": 0, "new_bonds_angstrom": {"In68–In71": 3.02, "Hf127–O156": 2.33}, "broken_bonds_angstrom": {"In68–As73": 3.6, "As77–In87": 3.03, "O94–Hf127": 2.98}}]}}, {"charge": "−2", "formation_energy_eV": {"HSE06": 4.6, "HISS": 5.29, "r²SCAN": 4.1}, "in_HSE06": {"net_spin_moment_mu_B": 1, "atoms": [{"atom": "In87", "bonds_angstrom": {"O90": 2.192, "In68": 2.767, "In84": 2.906}, "bond_angles_degrees": [99.5, 115.1, 119.4], "iao_charge": 0.3, "iao_charge_in_the_clean_stack": 0.75}, {"atom": "In71", "bonds_angstrom": {"As79": 2.67, "As63": 2.675, "As60": 2.732}, "bond_angles_degrees": [105.3, 105.5, 108.8], "iao_charge": 0.18, "iao_charge_in_the_clean_stack": 0.28}, {"atom": "In68", "bonds_angstrom": {"As58": 2.64, "As59": 2.644, "As73": 2.743, "In87": 2.767}, "bond_angles_degrees": [89.9, 107.5, 110.3, 110.6, 114.5, 121.4], "iao_charge": 0.1, "iao_charge_in_the_clean_stack": 0.28}, {"atom": "In84", "bonds_angstrom": {"O96": 2.164, "O89": 2.269, "O97": 2.271, "In87": 2.906, "As75": 2.917}, "iao_charge": 0.69, "iao_charge_in_the_clean_stack": 0.86}, {"atom": "As77", "bonds_angstrom": {"In69": 2.62, "In72": 2.656, "In86": 2.685}, "bond_angles_degrees": [95.3, 97.1, 105.7], "iao_charge": -0.27, "iao_charge_in_the_clean_stack": -0.27}, {"atom": "O99", "bonds_angstrom": {"Hf117": 1.942, "Hf128": 1.945}, "bond_angles_degrees": [135.8], "iao_charge": -0.72, "iao_charge_in_the_clean_stack": -0.78}], "distances_across_the_defect_angstrom": {"In87–In68": 2.77, "In87–In84": 2.91, "In87–In71": 3.62, "In71–In84": 4.2, "In71–In68": 4.39, "In68–In84": 4.9}, "new_bonds_angstrom": {"In68–In87": 2.77, "In84–In87": 2.91}, "broken_bonds_angstrom": {"As77–In87": 3.68, "In87–O99": 3.47}, "largest_move_of_a_host_atom_angstrom": {"within 5 Å": 1.84, "beyond": 0.24}, "hirshfeld_spins": {"In71": 0.35, "In87": 0.11, "As79": 0.07, "As63": 0.07}, "hyperfine_couplings_MHz": [{"atom": "In71", "isotope": "In-115", "isotropic": 2896.2, "principal_values": [2795.1, 2798.3, 3095.1]}, {"atom": "In84", "isotope": "In-115", "isotropic": 296.0, "principal_values": [285.1, 287.5, 315.5]}, {"atom": "As63", "isotope": "As-75", "isotropic": 123.3, "principal_values": [100.1, 103.8, 166.2]}, {"atom": "As60", "isotope": "As-75", "isotropic": 136.4, "principal_values": [121.6, 124.8, 162.9]}], "localised_orbitals": [{"eV": 0.19, "spin": "up", "filling": 1.0, "share_on_the_near_atoms": 0.65, "largest_shares": {"In87": 0.16, "In68": 0.15, "In84": 0.09, "As73": 0.06}}, {"eV": 0.24, "spin": "down", "filling": 1.0, "share_on_the_near_atoms": 0.67, "largest_shares": {"In87": 0.17, "In68": 0.15, "In84": 0.1, "As58": 0.06}}, {"eV": 0.54, "spin": "up", "filling": 1.0, "share_on_the_near_atoms": 0.71, "largest_shares": {"In71": 0.29, "In87": 0.1, "As63": 0.07, "As79": 0.07}}, {"eV": 1.33, "spin": "down", "filling": 0.0, "share_on_the_near_atoms": 0.59, "largest_shares": {"In71": 0.23, "In87": 0.09, "As63": 0.06, "As79": 0.05}}], "included_correction_for_periodic_images_eV": 0.15, "near_atoms_angstrom": {"In87": [-0.2, -1.05, 0.59], "In84": [-0.92, 1.5, 1.78], "In71": [1.66, 1.22, -1.52], "In68": [-1.44, -1.87, -1.74], "O90": [-0.59, -2.81, 1.84], "O97": [0.92, 2.8, 2.06], "O96": [-0.12, 1.15, 3.76], "As75": [-2.75, 2.99, 0.06], "O99": [1.3, -1.52, 3.69], "As77": [2.78, -3.15, 0.04], "As60": [0.12, 2.77, -3.17], "As59": [-2.94, -0.22, -3.16], "O89": [-2.69, 1.3, 3.18], "As79": [3.4, 2.79, -0.25], "As63": [3.13, -0.3, -3.16], "Hf128": [-0.31, -2.6, 3.85], "As73": [-3.13, -3.46, -0.27], "As58": [0.06, -3.35, -3.33], "In72": [4.52, -1.87, -1.5], "In69": [1.78, -4.7, -1.82], "Hf117": [2.82, -1.11, 4.83], "In86": [4.18, -5.1, 1.25]}}, "change of HSE06's formation energy in a cell of twice the area, eV": 0.12, "higher_forms_without_the_electronic_search": {"r²SCAN": [{"eV_higher": 0.28, "net_spin_moment_mu_B": 1, "new_bonds_angstrom": {"In68–In87": 2.96, "In71–In87": 3.25}, "broken_bonds_angstrom": {"In87–O99": 2.93}}, {"eV_higher": 1.19, "net_spin_moment_mu_B": 1, "new_bonds_angstrom": {"In68–In71": 3.06, "In87–O92": 2.22}, "broken_bonds_angstrom": {"In68–As73": 3.09, "In84–O97": 3.35, "In85–O92": 3.64}}]}}, {"charge": "−3", "formation_energy_eV": {"HSE06": 5.53, "HISS": 6.43, "r²SCAN": 4.81}, "in_HSE06": {"net_spin_moment_mu_B": 0, "atoms": [{"atom": "In87", "bonds_angstrom": {"O90": 2.303, "In68": 2.737, "In84": 2.827, "In71": 3.089}, "bond_angles_degrees": [84.8, 91.0, 96.8, 113.6, 123.1, 150.5], "iao_charge": 0.19, "iao_charge_in_the_clean_stack": 0.75}, {"atom": "In71", "bonds_angstrom": {"As63": 2.74, "As79": 2.755, "As60": 2.91, "In87": 3.089}, "bond_angles_degrees": [95.0, 95.3, 97.9, 116.2, 119.1, 126.7], "iao_charge": 0.1, "iao_charge_in_the_clean_stack": 0.28}, {"atom": "In68", "bonds_angstrom": {"As59": 2.642, "As58": 2.66, "As73": 2.718, "In87": 2.737}, "bond_angles_degrees": [93.0, 109.7, 110.0, 110.5, 113.6, 118.7], "iao_charge": 0.11, "iao_charge_in_the_clean_stack": 0.28}, {"atom": "In84", "bonds_angstrom": {"O96": 2.179, "O89": 2.237, "O97": 2.329, "In87": 2.827, "As75": 2.906}, "iao_charge": 0.67, "iao_charge_in_the_clean_stack": 0.86}, {"atom": "As77", "bonds_angstrom": {"In69": 2.616, "In72": 2.663, "In86": 2.663}, "bond_angles_degrees": [95.5, 97.3, 106.2], "iao_charge": -0.27, "iao_charge_in_the_clean_stack": -0.27}, {"atom": "O99", "bonds_angstrom": {"Hf117": 1.937, "Hf128": 1.942}, "bond_angles_degrees": [137.1], "iao_charge": -0.72, "iao_charge_in_the_clean_stack": -0.78}], "distances_across_the_defect_angstrom": {"In87–In68": 2.74, "In87–In84": 2.83, "In87–In71": 3.09, "In71–In84": 3.99, "In71–In68": 4.16, "In68–In84": 4.89}, "new_bonds_angstrom": {"In68–In87": 2.74, "In71–In87": 3.09, "In84–In87": 2.83}, "broken_bonds_angstrom": {"As77–In87": 3.83, "In87–O99": 3.59}, "largest_move_of_a_host_atom_angstrom": {"within 5 Å": 1.98, "beyond": 0.24}, "localised_orbitals": [{"eV": 0.35, "spin": "both", "filling": 1.0, "share_on_the_near_atoms": 0.65, "largest_shares": {"In87": 0.16, "In68": 0.15, "In84": 0.09, "As58": 0.06}}, {"eV": 0.61, "spin": "both", "filling": 1.0, "share_on_the_near_atoms": 0.69, "largest_shares": {"In71": 0.23, "In87": 0.12, "As63": 0.08, "As79": 0.06}}], "included_correction_for_periodic_images_eV": 0.39, "near_atoms_angstrom": {"In87": [-0.25, -0.92, 0.51], "In71": [1.56, 0.88, -1.23], "In84": [-0.99, 1.49, 1.79], "In68": [-1.52, -1.88, -1.72], "O90": [-0.55, -2.79, 1.82], "O97": [0.92, 2.8, 2.05], "O96": [-0.14, 1.16, 3.77], "As75": [-2.75, 3.0, 0.04], "As60": [0.2, 2.67, -3.08], "O99": [1.3, -1.5, 3.7], "As77": [2.81, -3.17, 0.02], "As59": [-2.95, -0.22, -3.18], "As79": [3.35, 2.77, -0.33], "O89": [-2.71, 1.32, 3.2], "As63": [3.15, -0.27, -3.14], "Hf128": [-0.31, -2.58, 3.81], "As58": [0.06, -3.33, -3.3], "As73": [-3.15, -3.5, -0.27], "In72": [4.54, -1.88, -1.55], "In69": [1.79, -4.71, -1.82], "Hf117": [2.82, -1.1, 4.83], "In86": [4.2, -5.1, 1.22]}}, "change of HSE06's formation energy in a cell of twice the area, eV": 0.2, "higher_forms_without_the_electronic_search": {"r²SCAN": [{"eV_higher": 0.31, "net_spin_moment_mu_B": 0, "new_bonds_angstrom": {"In68–In87": 3.04, "In71–In84": 3.18, "In84–In87": 3.07}, "broken_bonds_angstrom": {"In68–As73": 3.04, "As75–In84": 3.24, "In84–O89": 3.27, "In87–O99": 2.58}}, {"eV_higher": 0.88, "net_spin_moment_mu_B": 0, "new_bonds_angstrom": {"In68–In87": 2.84, "In71–In87": 3.13}, "broken_bonds_angstrom": {"In84–O97": 2.72, "In87–O99": 3.47}}]}}, {"charge": "−4", "formation_energy_eV": {"HSE06": 7.41, "HISS": 8.74, "r²SCAN": 6.4}, "in_HSE06": {"net_spin_moment_mu_B": 1, "atoms": [{"atom": "In87", "bonds_angstrom": {"O90": 2.201, "As77": 2.864, "In68": 3.08, "In84": 3.112}, "bond_angles_degrees": [78.6, 91.5, 99.7, 100.5, 112.7, 147.6], "iao_charge": 0.35, "iao_charge_in_the_clean_stack": 0.75}, {"atom": "In71", "bonds_angstrom": {"As60": 2.784, "As63": 2.798, "As79": 2.877, "In84": 3.206}, "bond_angles_degrees": [88.3, 90.0, 97.5, 98.9, 109.8, 151.2], "iao_charge": 0.02, "iao_charge_in_the_clean_stack": 0.28}, {"atom": "In68", "bonds_angstrom": {"As59": 2.758, "As58": 2.793, "As73": 2.983, "In87": 3.08}, "bond_angles_degrees": [92.8, 93.0, 94.7, 97.7, 103.8, 157.2], "iao_charge": 0.04, "iao_charge_in_the_clean_stack": 0.28}, {"atom": "In84", "bonds_angstrom": {"O97": 2.253, "O96": 2.273, "In87": 3.112, "In71": 3.206}, "bond_angles_degrees": [69.9, 72.1, 90.2, 90.3, 113.8, 145.8], "iao_charge": 0.47, "iao_charge_in_the_clean_stack": 0.86}, {"atom": "As75", "bonds_angstrom": {"In66": 2.621, "In67": 2.692, "In81": 2.697}, "bond_angles_degrees": [100.3, 100.4, 106.0], "iao_charge": -0.26, "iao_charge_in_the_clean_stack": -0.26}, {"atom": "O89", "bonds_angstrom": {"Hf150": 1.969, "Hf154": 1.996}, "bond_angles_degrees": [121.1], "iao_charge": -0.77, "iao_charge_in_the_clean_stack": -0.81}, {"atom": "O99", "bonds_angstrom": {"Hf117": 1.97, "Hf128": 1.986}, "bond_angles_degrees": [131.8], "iao_charge": -0.74, "iao_charge_in_the_clean_stack": -0.78}], "distances_across_the_defect_angstrom": {"In87–In68": 3.08, "In87–In84": 3.11, "In71–In84": 3.21, "In71–In68": 3.27, "In87–In71": 3.62, "In68–In84": 3.92}, "new_bonds_angstrom": {"In68–In87": 3.08, "In71–In84": 3.21, "In84–In87": 3.11}, "broken_bonds_angstrom": {"As75–In84": 3.25, "In84–O89": 3.17, "In87–O99": 2.64}, "largest_move_of_a_host_atom_angstrom": {"within 5 Å": 0.97, "beyond": 0.24}, "hirshfeld_spins": {"In84": 0.16, "In87": 0.14, "As77": 0.09, "As75": 0.08}, "hyperfine_couplings_MHz": [{"atom": "In84", "isotope": "In-115", "isotropic": 3218.8, "principal_values": [3191.5, 3206.7, 3258.2]}, {"atom": "In87", "isotope": "In-115", "isotropic": 2603.5, "principal_values": [2574.0, 2588.2, 2648.4]}, {"atom": "In68", "isotope": "In-115", "isotropic": 898.0, "principal_values": [886.9, 893.9, 913.2]}, {"atom": "In71", "isotope": "In-115", "isotropic": 563.6, "principal_values": [551.3, 556.9, 582.7]}], "localised_orbitals": [{"eV": 0.64, "spin": "down", "filling": 1.0, "share_on_the_near_atoms": 0.72, "largest_shares": {"In68": 0.19, "In84": 0.11, "As58": 0.09, "In87": 0.07}}, {"eV": 0.84, "spin": "up", "filling": 1.0, "share_on_the_near_atoms": 0.69, "largest_shares": {"In71": 0.19, "In87": 0.11, "As60": 0.08, "As77": 0.05}}, {"eV": 0.92, "spin": "down", "filling": 1.0, "share_on_the_near_atoms": 0.7, "largest_shares": {"In71": 0.2, "In87": 0.1, "As60": 0.08, "In68": 0.05}}, {"eV": 1.4, "spin": "up", "filling": 1.0, "share_on_the_near_atoms": 0.62, "largest_shares": {"In84": 0.13, "In87": 0.12, "As75": 0.07, "As77": 0.07}}], "included_correction_for_periodic_images_eV": 0.65, "near_atoms_angstrom": {"In84": [-0.3, 1.32, 1.37], "In87": [0.84, -1.55, 1.01], "In71": [1.2, 1.08, -1.45], "In68": [-1.02, -1.32, -1.44], "O90": [-0.44, -3.09, 1.91], "O97": [1.23, 2.82, 2.07], "O96": [-0.1, 1.13, 3.63], "As75": [-2.76, 2.98, 0.05], "O99": [1.28, -1.63, 3.62], "As59": [-2.87, -0.16, -3.12], "As77": [2.91, -3.22, -0.06], "As79": [3.32, 2.76, -0.48], "As60": [0.11, 2.88, -3.27], "As63": [3.07, -0.15, -3.14], "As73": [-3.02, -3.21, -0.28], "O89": [-2.84, 1.16, 3.26], "As58": [0.03, -3.17, -3.24], "In67": [-4.3, 1.36, -1.46], "Hf128": [-0.35, -2.73, 3.88], "In66": [-1.53, 4.34, -1.82], "Hf150": [-1.68, 0.72, 4.78], "Hf117": [2.74, -1.14, 4.84], "Hf154": [-4.58, 2.11, 3.53], "In81": [-4.65, 4.63, 1.05]}}, "change of HSE06's formation energy in a cell of twice the area, eV": 0.07}], "to_add_to_HSE06's_formation_energies_eV": {"with As from InAs that is in equilibrium with the element In": -0.72}, "agreement_of_the_functionals": {"formation_energies_of_one_sign": "8 of 8"}, "run_times": ["r²SCAN relaxation in our DFT code, 33 runs (226 to 227 atoms): 196 to 2,079 s each on 16 vCPUs (AMD EPYC, AMD EPYC 9755, Intel Xeon, Intel Xeon 6975P-C).", "search of the defect's forms with the learned potential PET-MAD, 2 runs (226 atoms): 241 to 275 s each on 16 vCPUs (Intel Xeon).", "r²SCAN single point with a search for lower states in our DFT code, 9 runs (226 to 227 atoms): 218 to 1,353 s each on 32 vCPUs (AMD EPYC, Intel Xeon).", "r²SCAN rough single points on the proposed forms in our DFT code, 4 runs (226 atoms): 173 to 608 s each on 16 vCPUs (AMD EPYC, Intel Xeon).", "r²SCAN relaxation in our DFT code, 29 runs (226 atoms): 214 to 1,670 s each on 32 vCPUs (AMD EPYC, AMD EPYC 9755, Intel Xeon).", "relaxations with a learned potential, and not DFT, 16 runs (226 atoms): 8 to 21 s each on one shared H100.", "HSE06 relaxation in our DFT code (227 atoms): 31 s on one H200.", "HSE06 single point with a search for lower states in our DFT code (227 atoms): 84 s on one H200.", "HSE06 relaxation in our DFT code, 12 runs (226 atoms): 507 to 3,253 s each on 32 vCPUs (AMD EPYC, Intel Xeon).", "HSE06 single point with a search for lower states in our DFT code, 18 runs (226 atoms): 77 to 194 s each on one H100.", "HISS single point with a search for lower states in our DFT code, 8 runs (226 atoms): 91 to 138 s each on one H100.", "HISS single point with a search for lower states in our DFT code (227 atoms): 124 s on one H200.", "TASK single point with a search for lower states in our DFT code, 8 runs (226 atoms): 23 to 38 s each on one H100.", "TASK single point with a search for lower states in our DFT code (227 atoms): 225 s on 32 vCPUs (AMD EPYC).", "r²SCAN relaxation in our DFT code (227 atoms): 17 s on one H100.", "HSE06 relaxation in our DFT code (454 atoms): 1,822 s on 60 vCPUs (AMD EPYC).", "HSE06 relaxation in our DFT code, 8 runs (453 atoms): 81 to 216 s each on one H100."]}